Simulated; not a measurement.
{"formula": "C13H14BN3O", "space_group": "P1", "property": "band gap under pressure", "method": {"name": "r²SCAN+rVV10, from cells of slightly less and more volume with the shape and atoms relaxed, at 0 K", "program": "dft", "known_error": "In our tests of r²SCAN on nine mostly stiff crystals without moments, the gap's dE/d ln V was on average 1.0 eV from the measured one and its dE/dP 7 meV per GPa, though a soft crystal's error per GPa can be many times that."}, "notes": ["Its molecules, chains or layers are only weakly bound to one another, so the modulus, and any slope per GPa, is rough.", "The remaining notes are on the crystal's structure and ground state.", "In a crystal of molecules, the gap in r²SCAN+rVV10 was typically 35 to 45% narrower than by G₀W₀ in our tests."], "values": {"gap_slope_with_pressure_meV_per_GPa": -129, "gap_slope_with_log_volume_eV": 1.38, "least_direct_gap_slope_with_log_volume_eV": 1.01, "hydrostatic_bulk_modulus_GPa": 10.7}, "structure": {"cell": {"a": 6.587, "b": 6.626, "c": 7.822, "alpha": 72.97, "beta": 85.67, "gamma": 70.78}, "sites": [["C", "1a", 0, 0, 0], ["C", "1a", 0.0084, 0.2219, 0.0112], ["C", "1a", 0.0915, 0.3877, 0.4157], ["C", "1a", 0.1324, 0.5367, 0.8324], ["C", "1a", 0.1723, 0.3067, 0.8942], ["C", "1a", 0.1969, 0.2969, 0.2639], ["C", "1a", 0.2566, 0.0553, 0.2906], ["C", "1a", 0.2861, 0.6232, 0.7372], ["C", "1a", 0.3664, 0.1642, 0.8535], ["C", "1a", 0.4803, 0.4809, 0.6977], ["C", "1a", 0.5182, 0.2519, 0.7546], ["C", "1a", 0.6634, 0.4512, 0.2368], ["C", "1a", 0.771, 0.0259, 0.4099], ["H", "1a", -0.0201, 0.6476, 0.8619], ["H", "1a", 0.0048, 0.5667, 0.3662], ["H", "1a", 0.1477, 0.8648, 0.0533], ["H", "1a", 0.208, 0.3602, 0.5188], ["H", "1a", 0.247, 0.946, 0.4219], ["H", "1a", 0.2546, 0.8021, 0.6954], ["H", "1a", 0.2716, 0.3938, 0.1588], ["H", "1a", 0.3711, 0.9808, 0.2022], ["H", "1a", 0.4006, -0.0151, 0.8986], ["H", "1a", 0.5997, 0.5481, 0.6219], ["H", "1a", 0.6669, 0.141, 0.721], ["H", "1a", 0.8508, 0.3488, 0.9755], ["H", "1a", 0.8637, 0.9598, 0.0728], ["H", "1a", 0.981, 0.0122, 0.8598], ["B", "1a", 0.8532, 0.2354, 0.3435], ["O", "1a", 0.9471, 0.2667, 0.4893], ["N", "1a", 0.0456, 0.2021, 0.2048], ["N", "1a", 0.529, 0.6083, 0.1599], ["N", "1a", 0.7111, 0.8738, 0.462]], "relaxed_in": "r²SCAN+rVV10", "starting_structure": "a measured one from the Crystallography Open Database"}, "ground_state": {"method": "r²SCAN+rVV10", "program": "dft", "energy_above_hull_meV_per_atom": 272, "band_gap_eV": 4.85, "magnetic_order": "none"}, "notes_on_the_results": {"notes": ["With 2% less and more volume (steps of 0.02 in ln V), and the shape and atoms relaxed, the pressure changes by +0.23 and −0.20 GPa, which is a bulk modulus of 10.7 GPa. Each 1% of volume changes a by 0.36%, b by 0.37% and c by 0.43%, and the angles too.", "The r²SCAN+rVV10 gap changes by −28 meV when squeezed and by +27 meV when stretched, so dE/d ln V is 1.38 eV and dE/dP is −128.8 meV per GPa.", "The least direct gap changes by −20 meV when squeezed and by +20 meV when stretched, so its dE/d ln V is 1.01 eV and its dE/dP is −94.3 meV per GPa.", "The remaining notes are on the crystal's structure and ground state.", "Its volume ends 6% smaller than in the measured structure from which it began. The calculation leaves out thermal and zero-point expansion."]}, "run_times": {"this_property": ["r²SCAN+rVV10 relaxation in a fixed cell, 11 runs (32 atoms, 140 k-points): from 36 s (1 step) to 1.8 min (9 steps) on 16 vCPUs (Intel Xeon), summing to 14 min.", "r²SCAN+rVV10 single point with band energies, 3 runs (32 atoms, 36 k-points, bands at 96 k-points): 19 to 25 s each on 16 vCPUs (Intel Xeon), summing to 68 s.", "Together these used 4.0 vCPU-hours."]}}